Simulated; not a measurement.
{"formula": "MnCl2", "space_group": "R-3m", "property": "magnetic ground state among collinear orders", "method": {"name": "r²SCAN+U+rVV10 (U = 1.7 eV on Mn)", "program": "dft", "known_error": "On oxides and halides with a U in our tests, it told rightly whether a magnet has a net moment or is an antiferromagnet in 158 of 184, missed measured ordered moments by 0.3 μB on average, and gave an order to 10 of 11 that really have none. Its competing phases and elements may have used one too. Put on one zero, their energies agreed within 0.13 meV per atom in nine of ten, but about one magnetic run in fifty ended in another state."}, "notes": ["The moments are spins alone, and a site's is that within a sphere whose radius is about 0.4 of its atom's shortest bond.", "In our tests on five chlorides and bromides, the gap in r²SCAN with a U was up to 1.5 eV too narrow."], "caution": "Some of these results are doubtful; see the notes after them.", "structure": {"cell": {"a": 3.692, "c": 17.423}, "sites": [["Mn", "3a", 0, 0, 0], ["Cl", "6c", 0, 0, 0.2536]], "relaxed_in": "r²SCAN+U+rVV10 (U = 1.7 eV on Mn)", "starting_structure": "a calculated one from the Materials Project"}, "values": {"magnetic_order": "antiferromagnetic", "kind_of_order_is_decided_in_this_method": true, "net_moment_μB_per_formula_unit": 0.0, "site_moments_μB": {"Mn": [4.5, -4.5], "Cl": [0.08, -0.08]}, "list_of_orders": [{"order": "the ground state's order (spins opposed in none of the Mn–Mn pairs at 3.69 Å, all at 6.19 Å and none at 6.40 Å)", "energy_meV_per_magnetic_atom": -0.6}, {"order": "parallel spins", "energy_meV_per_magnetic_atom": 0}, {"order": "spins opposed in 1/3 of the Mn–Mn pairs at 3.69 Å, 2/3 at 6.19 Å and 2/3 at 6.40 Å", "energy_meV_per_magnetic_atom": 0.3}, {"order": "spins opposed in 2/3 of the Mn–Mn pairs at 3.69 Å, 1/3 at 6.19 Å and 1/3 at 6.40 Å", "energy_meV_per_magnetic_atom": 1.6}]}, "ground_state": {"method": "r²SCAN+U+rVV10", "program": "dft", "energy_above_hull_meV_per_atom": 0}, "notes_on_the_results": {"notes": ["By their coarse meshes of k-points, the list's energies can be several meV off.", "Spins are parallel out to 3.69 Å, and opposed in all of the Mn–Mn pairs at 6.19 Å and in none at 6.40 Å. The spins form alternating (001) layers, 5.8 Å apart.", "This is the lowest state found from seven collinear starts. The list's distances and energies, per Mn, are from rougher runs with fewer k-points, on the structure relaxed from parallel spins. With the two compared states relaxed and with the full k-points, this state lies 0.6 meV per Mn below parallel spins. The list leaves out further states, from +1.8 up."]}}